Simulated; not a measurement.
{"formula": "MoMn2Ni9", "space_group": "P4/mmm", "property": "plasma frequency and Fermi velocity", "method": {"name": "r²SCAN", "program": "The DFT code and BoltzTraP2 26.3.1", "known_error": "In our tests on 28 metals, its plasma frequencies missed the measured ones by 13% in the median and were mostly too high, most of all in the magnets Fe and FeSn, at 1.7 and 2.6 times the measured."}, "notes": ["BoltzTraP2 interpolated the bands from 525 irreducible k-points. The sums over the Fermi surface are at 300 K, without spin–orbit coupling. The plasma frequency is Drude's, unscreened. All electrons are taken to have one mean free path λ, which isn't calculated. Correlations that make electrons heavier are left out.", "These are the figures of the magnetic order that is given, and can change much with that order.", "The remaining notes are on the crystal's structure and ground state.", "r²SCAN can give a metal moments that are too large, or that the real one lacks, and can choose the wrong order."], "caution": "The crystal's structure or ground state is in some doubt; see the notes after the results.", "values": {"plasma_frequency_eV": 2.53, "rms_fermi_velocity_1e5_m_per_s": 2.28, "resistivity_times_mean_free_path_1e-16_ohm_m2": 21.1, "lowest_plasma_frequency_eV": 0.77, "highest_plasma_frequency_eV": 3.05, "resistivity_times_mean_free_path_along_best_axis_1e-16_ohm_m2": 14.5, "resistivity_times_mean_free_path_along_worst_axis_1e-16_ohm_m2": 243}, "structure": {"cell": {"a": 3.564, "c": 10.731}, "sites": [["Mo", "1a", 0, 0, 0], ["Mn", "2g", 0, 0, 0.3376], ["Ni", "1c", 0.5, 0.5, 0], ["Ni", "2e", 0, 0.5, 0.5], ["Ni", "2h", 0.5, 0.5, 0.3328], ["Ni", "4i", 0, 0.5, 0.1665]], "relaxed_in": "r²SCAN", "starting_structure": "a calculated one from the Alexandria database"}, "ground_state": {"method": "r²SCAN", "program": "dft", "energy_above_hull_meV_per_atom": 21, "magnetic_order": "antiferromagnetic", "kind_of_order_is_decided_in_this_method": false}, "notes_on_the_results": {"notes": ["The plasma frequency is 3.05 eV in the ab plane and 0.77 along c, with a root mean square of 2.53. On their own k-mesh, these sums have 0.53 states per eV and atom at the Fermi level.", "The resistivity times λ is 14.5 × 10⁻¹⁶ Ω m² in the ab plane and 243 along c, with a harmonic mean of 21.1.", "The remaining notes are on the crystal's structure and ground state.", "The magnetic order is undecided, since the lowest states are too close to rank with confidence."]}, "run_times": {"this_property": ["r²SCAN single point with band energies, 12 runs (24 atoms, 392 k-points, spin-polarised): from 42 s (bands at 45 k-points) to 2.1 min (bands at 160 k-points) on 16 vCPUs, summing to 18 min.", "BoltzTraP2, band interpolation and Boltzmann transport, 4 runs (24 atoms, 36 bands): from 6 s (45 irreducible k-points) to 12 s (200 irreducible k-points) on 4 vCPUs (Intel Xeon), summing to 34 s.", "Together these used 4.9 vCPU-hours."]}}